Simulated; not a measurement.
{"formula": "Al2SnO5", "space_group": "Cmcm", "property": "phonon spectrum", "method": {"name": "harmonic phonons by finite displacements in r²SCAN", "program": "Our DFT code for the forces and phonopy 4.13 for the interpolation, with our own scripts for the force constants and sums", "known_error": "In our tests of r²SCAN, 11 of 136 crystals with a measured structure had an imaginary mode, and in 7 crystals whose lowest mode was at 20i to 73i cm⁻¹, VASP's lay within 9 cm⁻¹ of it."}, "notes": ["The force constants are from frozen waves at 12 distinct wavevectors, on a superlattice that is at least 14 Å across.", "The LO–TO splitting is from Born charges and ε∞ found by perturbation theory in our DFT code with r²SCAN.", "The optical frequencies at Γ are without the shift of the longitudinal modes.", "The zone's boundary is listed only where a wave doubles the cell.", "A negative frequency is an imaginary one.", "Wavevectors q are in the reciprocal axes of the conventional cell. After ≡ comes the shortest equivalent one.", "The values leave out spin–orbit coupling.", "The remaining notes are on the crystal's structure and ground state.", "The gap in r²SCAN is typically 20 to 30% too narrow, by our tests."], "caution": "Some of these results are doubtful; see the notes after them.", "structure": {"cell": {"a": 3.637, "b": 9.571, "c": 10.057}, "sites": [["Al", "8f", 0, 0.1361, 0.0528], ["Sn", "4c", 0, 0.8133, 0.25], ["O", "4c", 0, 0.2226, 0.25], ["O", "8f", 0, 0.0435, 0.6097], ["O", "8f", 0, 0.3102, 0.5659]], "relaxed_in": "r²SCAN", "starting_structure": "a calculated one from the Alexandria database"}, "values": {"has_imaginary_modes": true, "most_imaginary_frequency_cm-1": -29, "most_imaginary_at": "q = (1/2, 0, 0)", "highest_frequency_cm-1": 917, "optical_frequencies_at_gamma_cm-1": [125, 127, 146, 161, 185, 191, 200, 201, 218, 238, 271, 288, 299, 324, 329, 334, 335, 337, 394, 394, 402, 422, 425, 429, 448, 487, 513, 526, 537, 539, 550, 566, 569, 591, 600, 629, 648, 699, 700, 733, 753, 756, 832, 878, 880], "highest_longitudinal_frequency_at_gamma_cm-1": 917, "frequencies_at_zone_boundary_cm-1": {"q = (1/2, 1/2, 0)": [-8, 97, 125, 130, 148, 169, 186, 201, 214, 222, 244, 260, 282, 283, 296, 301, 321, 334, 340, 368, 388, 399, 411, 415, 427, 427, 473, 475, 476, 476, 524, 532, 545, 551, 554, 569, 603, 604, 675, 693, 694, 695, 733, 766, 770, 831, 861, 878], "q = (0, 0, 1/2)": [68, 68, 78, 78, 129, 129, 184, 184, 207, 207, 217, 217, 273, 273, 320, 320, 327, 327, 334, 334, 382, 382, 399, 399, 422, 422, 437, 437, 502, 502, 531, 531, 546, 546, 576, 576, 614, 614, 673, 673, 692, 692, 747, 747, 833, 833, 879, 879], "q = (1/2, 1/2, 1/2)": [75, 75, 128, 128, 155, 155, 194, 194, 214, 214, 252, 252, 296, 296, 307, 307, 315, 315, 351, 351, 377, 377, 426, 426, 437, 437, 446, 446, 494, 494, 536, 536, 547, 547, 558, 558, 604, 604, 681, 681, 696, 696, 742, 742, 806, 806, 872, 872], "q = (1, 0, 0) ≡ (0, 1, 0)": [91, 111, 130, 132, 140, 169, 180, 194, 206, 219, 225, 237, 241, 242, 262, 272, 283, 308, 341, 358, 372, 372, 378, 379, 399, 408, 450, 461, 463, 523, 526, 544, 563, 564, 577, 590, 613, 635, 649, 657, 691, 700, 733, 756, 794, 867, 894, 896], "q = (1, 0, 1/2) ≡ (0, 1, 1/2)": [111, 111, 115, 115, 175, 175, 201, 201, 221, 221, 222, 222, 239, 239, 255, 255, 299, 299, 362, 362, 372, 372, 374, 374, 397, 397, 461, 461, 474, 474, 552, 552, 567, 567, 574, 574, 631, 631, 665, 665, 674, 674, 748, 748, 832, 832, 896, 896]}, "dispersion_cm-1": {"(ζ, 0, 0)": {"ζ = 0": [0, 0, 0, 125, 127, 146, 161, 185, 191, 200, 210, 218, 238, 271, 288, 299, 324, 334, 335, 337, 350, 394, 394, 402, 422, 425, 429, 448, 487, 513, 526, 537, 539, 550, 569, 591, 600, 629, 648, 699, 700, 714, 753, 756, 823, 832, 878, 880], "ζ = 1/2": [-29, 112, 137, 139, 143, 153, 193, 208, 212, 220, 230, 258, 275, 288, 292, 301, 308, 339, 343, 366, 382, 397, 407, 420, 447, 450, 470, 474, 480, 487, 500, 509, 533, 547, 574, 579, 603, 603, 674, 692, 693, 697, 733, 769, 770, 829, 861, 878], "ζ = 7/12*": [-70, 131, 142, 144, 144, 168, 190, 200, 214, 220, 231, 249, 288, 297, 301, 304, 305, 338, 339, 348, 371, 392, 421, 432, 433, 439, 459, 481, 483, 489, 498, 499, 532, 546, 584, 592, 599, 602, 669, 687, 690, 694, 733, 762, 778, 841, 861, 880], "ζ = 1": [91, 111, 130, 132, 140, 169, 180, 194, 206, 219, 225, 237, 241, 242, 262, 272, 283, 308, 341, 358, 372, 372, 378, 379, 399, 408, 450, 461, 463, 523, 526, 544, 563, 564, 577, 590, 613, 635, 649, 657, 691, 700, 733, 756, 794, 867, 894, 896]}, "(0, ζ, 0)": {"ζ = 0": [0, 0, 0, 125, 127, 146, 161, 185, 191, 200, 201, 218, 238, 271, 288, 302, 324, 329, 334, 335, 337, 394, 394, 402, 422, 425, 429, 487, 511, 513, 526, 537, 539, 566, 569, 591, 600, 618, 629, 648, 699, 733, 753, 754, 756, 878, 880, 917], "ζ = 1/2": [62, 68, 129, 129, 144, 145, 171, 173, 195, 201, 222, 235, 257, 267, 270, 280, 284, 317, 320, 344, 362, 362, 371, 399, 427, 438, 454, 471, 476, 512, 514, 544, 561, 565, 576, 591, 613, 619, 648, 652, 699, 716, 733, 756, 774, 873, 885, 910], "ζ = 1": [91, 111, 130, 132, 140, 169, 180, 194, 206, 219, 225, 237, 241, 242, 262, 272, 283, 308, 341, 358, 372, 372, 378, 379, 399, 408, 450, 461, 463, 523, 526, 544, 563, 564, 577, 590, 613, 635, 649, 657, 691, 700, 733, 756, 794, 867, 894, 896]}, "(0, 0, ζ)": {"ζ = 0": [0, 0, 0, 127, 146, 159, 161, 185, 191, 201, 218, 238, 271, 288, 299, 324, 325, 329, 334, 335, 368, 394, 394, 402, 422, 429, 430, 448, 487, 513, 526, 538, 539, 550, 566, 591, 600, 629, 648, 682, 699, 700, 733, 756, 832, 833, 878, 880], "ζ = 1/4*": [35, 40, 58, 111, 120, 167, 172, 186, 191, 202, 215, 237, 268, 282, 306, 325, 326, 328, 334, 335, 371, 389, 394, 405, 419, 426, 432, 443, 493, 510, 527, 536, 541, 549, 568, 586, 604, 625, 656, 685, 690, 697, 739, 753, 833, 833, 878, 879], "ζ = 1/2": [68, 68, 78, 78, 129, 129, 184, 184, 207, 207, 217, 217, 273, 273, 320, 320, 327, 327, 334, 334, 382, 382, 399, 399, 422, 422, 437, 437, 502, 502, 531, 531, 546, 546, 576, 576, 614, 614, 673, 673, 692, 692, 747, 747, 833, 833, 879, 879]}}, "density_of_states": {"bin_width_cm-1": 50, "percent_of_modes": [0, 3, 6, 7, 8, 8, 7, 8, 7, 8, 7, 5, 5, 7, 4, 3, 2, 5, 0], "percent_imaginary": 0.2}, "mean_frequency_cm-1": null, "zero_point_energy_meV_per_atom": null, "vibrational_entropy_J_per_K_mol_atoms": null, "isochoric_heat_capacity_J_per_K_mol_atoms": null}, "ground_state": {"method": "r²SCAN", "program": "our DFT code", "energy_above_hull_meV_per_atom": 98, "magnetic_order": "none"}, "notes_on_the_results": {"notes": ["There are imaginary modes at 2 of the 12 wavevectors that were calculated. The lowest calculated mode is 29i cm⁻¹ at q = (1/2, 0, 0). It has 53% of its kinetic energy on O, 29% on Al and 18% on Sn, and moves the atoms mostly along c. O moves furthest. So the crystal would distort at 0 K, unless zero-point motion prevents it. Heat can make such a structure stable, which harmonic phonons can't show. The interpolation between the waves goes down to 69i cm⁻¹, which may be its own error.", "The sums over the modes don't count as values, since they need every mode to be real. With every imaginary mode, which is 0.2% of all, taken as a real one of the same size, the sums over the zone give a mean frequency of 435 cm⁻¹, a zero-point energy of 81.0 meV per atom, and at 298 K an entropy of 15.2 and a heat capacity of 17.2 J/(K·mol of atoms).", "The dispersion's lines are in the reciprocal axes of the conventional cell, and run from Γ up to the wave that doubles the primitive cell. A point with * is interpolated, which is least sure for the lowest branches, and can make a real mode imaginary. At ζ = 0 the longitudinal modes have their shift for that direction. A mode with * that lies below the lowest calculated one may be the interpolation's own error. Here the interpolation may well make the lowest modes too soft."]}, "run_times": {"this_property": ["Our DFT code, r²SCAN single point, 17 runs (16 atoms, 96 k-points): 22 to 33 s each on 4 vCPUs, summing to 7.5 min.", "Our DFT code, r²SCAN single point, 126 runs: from 7 s (32 atoms, 48 k-points) to 82 s (64 atoms, 24 k-points) on 16 vCPUs, summing to 42 min.", "Our DFT code, r²SCAN DFPT permittivity and Born charges with their ground state (16 atoms, 80 k-points, further k-points of its own for the field's response): 3 s on one H100 GPU.", "phonopy, phonon spectrum and thermal properties from given force constants (16 atoms): 14 s on 4 vCPUs (Intel Xeon).", "phonopy, phonon density of states from given force constants (16 atoms): 4 s on 4 vCPUs (AMD EPYC).", "phonopy, phonon dispersion from given force constants (16 atoms): 2 s on 4 vCPUs (Intel Xeon).", "Together these used 12 vCPU-hours and 3 s of an H100."]}}